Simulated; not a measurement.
{"formula": "ZrTiAgAu", "space_group": "P4mm", "property": "orbital make-up of the electronic states", "method": {"name": "r²SCAN, with Löwdin's projections of the states", "program": "our DFT code", "known_error": "In our tests on 61 crystals, our DFT code and VASP agreed within 0.05 eV on a centre and 1 point on a share nine times in ten, but another choice of orbitals often changes a share by 10 to 60% of itself, and typically moves a centre by 0.1 eV, or by 0.3 for an early metal's d and 0.7 for a metal's p."}, "notes": ["Our DFT code projects the states on free atoms' orbitals, made orthogonal by Löwdin's method, and our own script averages over energy, so counts and shares are approximate.", "A shell's centre is the mean energy of the middle 80% of its filled states, over all its element's atoms, and its marks are the means around their 10% and 90% points. Its count includes its share of the bonds, so a formally empty shell has one too.", "Energies are from the Fermi level, and states are counted down to −12 eV, or −17 for Zr 4d and Ti 3d. A shell may have gaps between its marks, so its centre is a mean and needn't be a level. Weight in a distant band can pull a mark far out, and the centre too.", "Densities of states are of both spins, and are converged to about 5%, except beside narrow peaks and in dips. Those at the Fermi level are averaged over about 0.1 eV, so beside a steep edge they take in its tail.", "The rest of the states lies in shells that aren't named, such as most elements' outer s, or in no orbital, as between the atoms. Most metals' empty p shells aren't projected on, so their neighbours' counts and shares take in part of that weight.", "These states are calculated without spin–orbit coupling, which would split Au 5d."], "caution": "The crystal's structure or ground state is in some doubt; see the notes after the results.", "values": {"filled_shells": {"Zr 4d": {"electrons_per_atom": 3.2, "centre_eV": -1.91, "lower_mark_eV": -5.4, "upper_mark_eV": -0.5}, "Ti 3d": {"electrons_per_atom": 2.9, "centre_eV": -1.2, "lower_mark_eV": -4.1, "upper_mark_eV": -0.3}, "Ag 4d": {"electrons_per_atom": 9.7, "centre_eV": -5.23, "lower_mark_eV": -6.3, "upper_mark_eV": -4.1}, "Au 5d": {"electrons_per_atom": 9.6, "centre_eV": -5.17, "lower_mark_eV": -6.3, "upper_mark_eV": -3.9}}, "states_at_the_fermi_level_per_eV_per_atom": 0.57, "mean_states_per_eV_per_atom_in_ranges_from_the_fermi_level": {"−1.5 to 0 eV": 0.9, "−0.3 to 0 eV": 0.59, "0 to 0.3 eV": 0.46, "0 to 1.5 eV": 0.82}, "shares_at_the_fermi_level_percent": {"Ti 3d": 40, "Zr 4d": 27, "Au 5d": 2, "Ag 4d": 2, "the rest": 29}, "states_at_the_fermi_level_per_eV_per_atom_of_its_element": {"Zr 4d": 0.62, "Ti 3d": 0.92, "Ag 4d": 0.038, "Au 5d": 0.048}}, "structure": {"cell": {"a": 3.438, "c": 6.272}, "sites": [["Zr", "1a", 0, 0, 0], ["Ti", "1b", 0.5, 0.5, 0.2833], ["Ag", "1a", 0, 0, 0.5065], ["Au", "1b", 0.5, 0.5, 0.7555]], "relaxed_in": "r²SCAN", "starting_structure": "a calculated one from the Alexandria database"}, "ground_state": {"method": "r²SCAN", "program": "our DFT code", "energy_above_hull_meV_per_atom": 45, "magnetic_order": "antiferromagnetic"}, "notes_on_the_results": {"notes": ["Within 1.5 eV of the Fermi level the density of states, per eV and atom and averaged over about 0.1 eV, is highest (1.54) at +1.00 eV. Within 1.5 eV of the Fermi level it is lowest (0.42) at +0.20 eV.", "The remaining notes are on the crystal's structure and ground state.", "Only some starts reach its moments, and DFT often gives such a metal moments that the real one lacks, so this one's may not be real."]}, "run_times": {"this_property": ["Our DFT code, r²SCAN single point with density of states (8 atoms, 8×8×8 k-mesh, 15×15×15 k-mesh for the density of states, spin-polarised): 44 s on 16 vCPUs (AMD EPYC)."]}}